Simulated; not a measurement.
{"formula": "Mg3Co2P2", "space_group": "Cmcm", "property": "orbital make-up of the electronic states", "method": {"name": "r²SCAN, with Löwdin's projections of the states", "program": "our DFT code", "known_error": "In our tests on 61 crystals, our DFT code and VASP agreed within 0.05 eV on a centre and 1 point on a share nine times in ten, but another choice of orbitals often changes a share by 10 to 60% of itself, and typically moves a centre by 0.1 eV, or by 0.3 for an early metal's d and 0.7 for a metal's p."}, "notes": ["Our DFT code projects the states on free atoms' orbitals, made orthogonal by Löwdin's method, and our own script averages over energy, so counts and shares are approximate.", "A shell's centre is the mean energy of the middle 80% of its filled states, over all its element's atoms, and its marks are the means around their 10% and 90% points. Its count includes its share of the bonds, so a formally empty shell has one too.", "Energies are from the Fermi level, and states are counted down to −12 eV, or −17 for P 3p. A shell may have gaps between its marks, so its centre is a mean and needn't be a level. Weight in a distant band can pull a mark far out, and the centre too.", "Densities of states are of both spins, and are converged to about 5%, except beside narrow peaks and in dips. Those at the Fermi level are averaged over about 0.1 eV, so beside a steep edge they take in its tail.", "The rest of the states lies in shells that aren't named, such as most elements' outer s, or in no orbital, as between the atoms. Most metals' empty p shells aren't projected on, so their neighbours' counts and shares take in part of that weight.", "The remaining notes are on the crystal's structure and ground state.", "r²SCAN puts the magnetic metals Cr, Fe and Co too low in energy beside many of their compounds, so one that has been made can seem unstable, most of all where that element is among its competing phases."], "values": {"filled_shells": {"Co 3d": {"electrons_per_atom": 8.2, "centre_eV": -1.84, "lower_mark_eV": -4.2, "upper_mark_eV": -0.7}, "P 3p": {"electrons_per_atom": 4.4, "centre_eV": -4.69, "lower_mark_eV": -6.6, "upper_mark_eV": -1.8}}, "states_at_the_fermi_level_per_eV_per_atom": 0.31, "mean_states_per_eV_per_atom_in_ranges_from_the_fermi_level": {"−1.5 to 0 eV": 0.81, "−0.3 to 0 eV": 0.38, "0 to 0.3 eV": 0.26, "0 to 1.5 eV": 0.33}, "shares_at_the_fermi_level_percent": {"Co 3d": 53, "P 3p": 18, "the rest": 30}, "states_at_the_fermi_level_per_eV_per_atom_of_its_element": {"Co 3d": 0.58, "P 3p": 0.19}}, "structure": {"cell": {"a": 3.673, "b": 9.474, "c": 11.622}, "sites": [["Mg", "4c", 0, 0.0129, 0.25], ["Mg", "8f", 0, 0.2785, 0.6045], ["Co", "8f", 0, 0.4331, 0.0868], ["P", "4a", 0, 0, 0], ["P", "4c", 0, 0.3061, 0.25]], "relaxed_in": "r²SCAN", "starting_structure": "a calculated one from the Open Quantum Materials Database"}, "ground_state": {"method": "r²SCAN", "program": "our DFT code", "energy_above_hull_meV_per_atom": 96, "magnetic_order": "none"}, "notes_on_the_results": {"notes": ["Within 1.5 eV of the Fermi level the density of states, per eV and atom and averaged over about 0.1 eV, is highest (1.33) at −0.85 eV. It stays above half of that from −2.83 to −0.63 eV, which reaches beyond those 1.5 eV. Within 1.5 eV of the Fermi level it is lowest (0.24) at +0.30 eV."]}, "run_times": {"this_property": ["Our DFT code, r²SCAN single point with density of states (14 atoms, 300 k-points, 2,166-point k-mesh for the density of states): 43 s on 16 vCPUs (AMD EPYC)."]}}